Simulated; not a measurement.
{"capacitor": "A film of wurtzite Al₀.₇₅Sc₀.₂₅N (0001), 8 cation planes thick, at the polar bulk's lattice, between Co(0001) electrodes", "model": "It's a periodic stack at 0 K, which starts as one domain with abrupt, coherent interfaces, though the search may move their outermost anions. One slab of the electrode joins the film's top to the next image's bottom, which shorts the capacitor. The cell's area is 35.9 Å², each plane has 4 of the film's cations, and the electrodes are strained onto it. The alloy is one ordered arrangement, with the same composition in every layer, and its rarer cations in zigzag chains of neighbours across the film, so its gap can differ from a random alloy's. Unless a change is named, the film starts stoichiometric, in whole bilayers. Polarisation is counted from the flat, layered form's, so it points to the metal-polar face.", "method": "Plane-wave PAW DFT in VASP 6.6.1 at 520 eV, with 4 irreducible k-points, Gaussian smearing of 0.15 eV and collinear spin. For each face the learned potential PET-MAD proposed structures, from a basin-hopping search of the registry and the outermost atoms' places, at one orientation of the electrode. Where it found several low ones, they were ranked by three DFT steps each, in a film of 6 cation planes whose middle was held as in the bulk. The whole stack's atoms and its third cell vector were then relaxed in r²SCAN+rVV10, with PET-MAD proposing the steps. Every other method is a single point on that structure. A barrier is the distance from the Fermi level to the film's band edge, extrapolated to its outermost cations along the straight line of the electrostatic potential at its middle's atoms, whose slope is the field. In a polar (001) fluorite that line is fitted with a tail from each face, which falls to 31% a plane, so its field is the one that the middle would have without the faces' distortions. r²SCAN+rVV10's edges are those of a crystal that repeats the film's middle, on a Γ-centred mesh and without spin–orbit coupling. Each other method's edges are those, moved by its difference from r²SCAN+rVV10 in the bulk. r²SCAN+rVV10, PBEsol, LDA and RPBE, whose gaps are too small, are each self-consistent in the whole stack. The values with HSE06's edges keep r²SCAN+rVV10's potential and Fermi level in the stack. The polarisation is the Berry phase of the crystal that repeats the middle, and the displacement field adds the electrons' response to the film's field, by PBEsol's optical permittivity. A layer's offset is null where it lacks a fifth or more of the bulk's anions. A contact is a pair within 1.2 times the sum of its covalent radii, and isn't a bond where anions lie between two metals.", "known_errors": "These ideal interfaces miss our marks against measured ones, which are rough, oxidised and full of defects. Our 52 barriers with HSE06's edges are a mean of 0.6 eV (28%) off, counting three that we couldn't calculate as wholly wrong, and their changes between electrodes 0.47 eV (94%), with 71% of signs right. In GaN the Fermi level always came out too near the valence band, by up to 1.2 eV. In our own tests, HSE06 in the whole stack differed from its edges alone by a mean of 0.15 eV, and by up to 0.7 (25%). An electrode twice as thick moved two stacks' barriers by up to 0.07 eV (3%), and Quantum ESPRESSO matched VASP's PBEsol barriers to a mean of 0.01 eV (under 1%). The barriers' changes on switching also miss our mark. Eight are a mean of 0.7 eV (130%) from measured ones, which is worse than guessing no change. SrRuO₃'s screening length on BaTiO₃ is 2.1 and 3.4 times two measured ones. An electrode twice as thick moved two stacks' changes by 0.05 eV (14 and 10%). Faces of nearly the same energy can have very different barriers, and the search can miss a lower one. Between HfO₂, Hf₀.₅Zr₀.₅O₂ and ZrO₂ on one electrode, beyond the usual shift between those films, 30% of the barriers differed by over 0.25 eV (14% of their mean), and the worst by 2.5 eV, which can reverse the change on switching. So such a difference may come from the face that was found, and not from the film or electrode.", "numerical_checks": "The relaxation took 7 DFT points, and left a largest force of 0.027 eV/Å. A finer k-mesh moves PBEsol's barriers by up to 0.022 eV (0.6% of its gap), and the voltage across the film from 0.268 to 0.276 V (by 3%).", "doubts": ["Some of these results are doubtful; see the notes after them."], "the_film's_bulk": {"lattice": "stress-free", "atoms_in_its_cell": 16, "that_cell's_r²SCAN+rVV10_edges_A": [6.427, 6.459, 4.997], "angles_deg": [90.0, 90.0, 120.2], "gaps_eV": {"r²SCAN+rVV10": 4.12, "PBEsol": 3.58, "LDA": 3.53, "RPBE": 3.74, "TASK": 4.78, "HSE06": 5.05}, "the_polar_phase's_r²SCAN+rVV10_polarisation_across_the_film_uC_per_cm2": 117.3, "its_PBEsol_optical_permittivity": 5.38}, "the_electrodes": {"crystal": "hcp Co", "face": "Co(0001)", "r²SCAN+rVV10_bulk_a_b_c_A": [2.466, 2.466, 4.002], "principal_strains_to_fit_the_film_percent": [-1.0, -1.7], "atomic_planes": 6, "atoms_in_its_first_plane": {"Co": 7}}, "on_switching": {"about": "The downward state is the upward one inverted. Each polarity has its own lowest interfaces, so these include any change in their bonding or registry, which a real electrode may not follow. The effective screening length is ε₀ times the barrier's change over the displacement field's, and is negative where that bonding outweighs the imperfect screening.", "either_electrode": {"electron_barrier_with_the_polarisation_pointing_away_less_towards_it_eV": {"r²SCAN+rVV10": -0.34, "PBEsol": -0.27, "LDA": -0.25, "RPBE": -0.28, "the_methods_agree_in_sign": "yes", "PBEsol_on_a_finer_k-mesh": -0.28}, "r²SCAN+rVV10_effective_screening_length_A": -0.013}}, "polarised_upwards": {"outcome": "It stays polar, with 101% of the bulk's polarisation across its middle.", "between_the_outermost_cation_planes_A": 17.55, "barriers_at_the_bottom_and_top_eV": {"HSE06's edges on r²SCAN+rVV10's line-up": {"for_electrons": [2.32, 2.66], "for_holes": [2.75, 2.41]}, "r²SCAN+rVV10": {"for_electrons": [1.98, 2.33], "for_holes": [2.16, 1.82]}, "PBEsol": {"for_electrons": [1.68, 1.95], "for_holes": [1.93, 1.66]}, "LDA": {"for_electrons": [1.65, 1.9], "for_holes": [1.9, 1.65]}, "RPBE": {"for_electrons": [1.77, 2.06], "for_holes": [1.98, 1.7]}, "PBEsol_on_a_finer_k-mesh": {"for_electrons": [1.69, 1.97], "for_holes": [1.91, 1.64]}}, "upward_field_in_the_film_MV_per_cm": {"r²SCAN+rVV10": 2.0, "PBEsol": 1.5, "LDA": 1.4, "RPBE": 1.6}, "r²SCAN+rVV10_in_the_middle": {"upward_polarisation_of_its_structure_at_no_field_uC_per_cm2": 118.3, "upward_displacement_field_uC_per_cm2": 119.3, "strain_across_the_film_percent": 0.1}, "r²SCAN+rVV10_cation_planes_from_the_bottom": {"height_A": [0.0, 2.49, 4.99, 7.5, 10.0, 12.5, 15.0, 17.55], "cations'_offset_above_their_layer's_anions_A": [0.55, 0.55, 0.55, 0.56, 0.55, 0.55, 0.56, 0.6], "that_offset_in_the_bulk_A": [0.55, 0.55, 0.55, 0.55, 0.55, 0.55, 0.55, 0.55], "states_at_the_Fermi_level_per_eV_and_cation": [0.016, 0.002, 0.00019, 3.5e-05, 9.8e-05, 0.00057, 0.0059, 0.027], "cations'_mean_Bader_charge_e": [2.25, 2.27, 2.27, 2.27, 2.26, 2.26, 2.26, 2.15]}, "r²SCAN+rVV10_interfaces": {"bottom": {"outermost_cations_to_the_electrode's_first_plane_A": 2.43, "that_plane's_buckling_A": 0.32, "outermost_non-metals'_heights_beyond_those_cations_A": {"N": [0.24, 0.58, 0.65, 0.74]}, "contacts_from_the_film_to_the_electrode": [{"pair": "N–Co", "per_nm2": 19.5, "shortest_and_mean_A": [2.09, 2.13]}, {"pair": "Al–Co", "per_nm2": 13.9, "shortest_and_mean_A": [2.62, 2.71]}, {"pair": "Sc–Co", "per_nm2": 11.1, "shortest_and_mean_A": [2.7, 2.97]}], "Bader_charge_of_the_electrode's_nearer_half_e_per_nm2": 2.99, "outermost_non-metals'_mean_Bader_charges_e": {"N": -2.01}, "mean_moment_in_the_electrode's_first_plane_muB": 1.84, "search": "PET-MAD relaxed 192 structures, and DFT tried 3. In J/m² over the chosen one they had 0.00, 0.14, 0.18 in r²SCAN+rVV10, roughly, and 0.00, 0.10, 0.14 on PET-MAD."}, "top": {"outermost_cations_to_the_electrode's_first_plane_A": 2.41, "that_plane's_buckling_A": 0.29, "outermost_non-metals'_heights_beyond_those_cations_A": {"N": [-0.65, -0.64, -0.64, -0.48]}, "contacts_from_the_film_to_the_electrode": [{"pair": "Sc–Co", "per_nm2": 19.5, "shortest_and_mean_A": [2.54, 3.23]}, {"pair": "Al–Co", "per_nm2": 16.7, "shortest_and_mean_A": [2.65, 2.7]}], "Bader_charge_of_the_electrode's_nearer_half_e_per_nm2": -4.56, "outermost_non-metals'_mean_Bader_charges_e": {"N": -2.25}, "mean_moment_in_the_electrode's_first_plane_muB": 1.82, "search": "PET-MAD relaxed 192 structures, and DFT tried 4. In J/m² over the chosen one they had 0.00, 0.29, 0.22, 0.27 in r²SCAN+rVV10, roughly, and 0.00, 0.25, 0.27, 0.57 on PET-MAD."}}, "r²SCAN+rVV10_structure": {"formula": "Sc8N32Al24Co42", "cell_A": [[6.427, 0.0, 0.0], [-3.246, 5.584, 0.0], [-1.522, -2.338, 32.485]], "only_these_atoms_are_printed": "those from 0.7 Å inside the outermost cations' planes to 3.7 Å outside", "atoms_x_y_z_A": "Co 0.00 5.04 -2.56; Co 5.47 0.43 -2.53; Co -2.32 4.30 -2.48; Co 1.92 3.55 -2.46; Co -0.34 2.76 -2.44; Co 1.42 1.05 -2.31; Co 3.71 1.94 -2.25; N 3.20 3.48 -0.74; N 4.69 0.96 -0.65; N -0.02 3.72 -0.58; N 1.64 0.94 -0.24; Sc 3.10 5.47 -0.03; Al 4.82 2.76 -0.01; Al 1.57 2.77 0.01; Al -0.04 5.56 0.03; N 0.08 5.51 16.90; N 1.62 2.89 16.91; N -1.61 2.79 16.92; N 3.10 5.54 17.07; Al 0.01 3.71 17.50; Al 4.80 0.93 17.55; Al 3.21 3.71 17.55; Sc 1.65 0.94 17.62; Co 5.89 0.08 19.87; Co 0.31 4.88 19.92; Co 2.16 3.24 19.93; Co 4.00 1.69 19.95; Co -1.95 4.06 19.96; Co -0.12 2.47 19.97; Co 1.74 0.88 20.15"}}, "notes_on_the_results": {"doubts": ["In this stack, the top electrode's plane 1, counted from the film, slid over the next by 1.4 Å, out of its crystal's stacking."]}, "run_times": ["r²SCAN+rVV10 relaxation of the film's bulk crystal in VASP (16 atoms): 2,029 s on 32 vCPUs (AMD EPYC).", "r²SCAN+rVV10, PBEsol, LDA, RPBE, TASK band edges of the film's bulk crystal in VASP (16 atoms): 119 s on 32 vCPUs (AMD EPYC).", "HSE06 band edges of the film's bulk crystal in VASP (16 atoms): 1,373 s on 32 vCPUs (AMD EPYC).", "r²SCAN+rVV10 Berry phases and PBEsol optical permittivity of the film's bulk crystal in VASP (16 atoms): 1,141 s on 32 vCPUs (AMD EPYC).", "r²SCAN+rVV10 relaxation of an electrode's bulk crystal in VASP (2 atoms): 324 s on 16 vCPUs (AMD EPYC).", "search for an interface's structure with the learned potential PET-MAD, 2 runs (74 atoms): 283 to 311 s each on 32 vCPUs (Intel Xeon).", "first relaxation of a capacitor with the learned potential PET-MAD, 7 runs (90 to 106 atoms): 10 to 17 s each on 8 vCPUs (AMD EPYC, Intel Xeon).", "r²SCAN+rVV10 relaxation of a capacitor in VASP, with steps from PET-MAD, 7 runs (90 to 106 atoms): 4,098 to 6,297 s each on 32 vCPUs (AMD EPYC).", "r²SCAN+rVV10 single point of a capacitor in VASP, with Bader charges by critic2 (106 atoms): 3,221 s on 32 vCPUs (AMD EPYC).", "PBEsol, LDA, RPBE single points of a capacitor in VASP (106 atoms): 2,940 s on 32 vCPUs (AMD EPYC).", "PBEsol single point of a capacitor in VASP (106 atoms): 2,657 s on 32 vCPUs (AMD EPYC).", "single points of a capacitor in VASP, with no result: 2,366 s on 32 vCPUs (AMD EPYC).", "r²SCAN+rVV10 band edges and Berry phase of a crystal that repeats the film's middle in VASP (16 atoms): 141 s on 32 vCPUs (Intel Xeon)."]}